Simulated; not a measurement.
{"formula": "Sc2TiS4", "space_group": "C2/m", "property": "effective masses", "method": {"name": "r²SCAN without spin–orbit coupling or phonons, as the bare bands' conductivity masses, averaged over each edge's carriers at 300 K", "program": "The DFT code and BoltzTraP2 26.3.1", "known_error": "We have no test on magnets, whose masses depend strongly on the functional."}, "notes": ["A carrier's mass is the harmonic mean over directions.", "The distance to the next band is the least at one k-point, among the states within 0.1 eV of the edge.", "The masses are averaged over magnetic domains.", "The moments are held in their order, which a real crystal may have lost at 300 K. Another order, even of nearly the same energy, can halve or double a heavy mass.", "The remaining notes are on the crystal's structure and ground state.", "r²SCAN can choose the wrong magnetic order, or give one to a crystal that really has none."], "caution": "Some of these results are doubtful; see the notes after them.", "values": {"electron_mass_mₑ": 1.6, "electron_masses_by_direction_mₑ": {"at 17° from [10−1]": 1.3, "along b": 1.9, "at 25° from the normal to the bc plane": 2.0}, "electron_density_of_states_mass_mₑ": 4.0, "effective_density_of_conduction_states_at_300_K_per_cm3": 2e+20, "distance_to_the_next_conduction_band_of_its_spin_eV": 0.03, "hole_mass_mₑ": 1.4, "hole_masses_by_direction_mₑ": {"along b": 0.84, "at 13° from the normal to the bc plane": 1.3, "at 13° from c": 4.5}, "hole_density_of_states_mass_mₑ": 2.2, "effective_density_of_valence_states_at_300_K_per_cm3": 8.3e+19, "distance_to_the_next_valence_band_of_its_spin_eV": 0.15}, "structure": {"cell": {"a": 13.481, "b": 3.652, "c": 6.449, "beta": 119.24}, "sites": [["Sc", "4i", 0.2645, 0, 0.2524], ["Ti", "2a", 0, 0, 0], ["S", "4i", 0.1206, 0, 0.8025], ["S", "4i", 0.3691, 0, 0.7181]], "relaxed_in": "r²SCAN", "starting_structure": "a calculated one from the Alexandria database"}, "ground_state": {"method": "r²SCAN", "program": "dft", "energy_above_hull_meV_per_atom": 56, "magnetic_order": "antiferromagnetic"}, "notes_on_the_results": {"notes": ["The gap of these bands, 0.32 eV, is well under HSE06's, 1.04, but HSE06 can overstate the gaps of such compounds, so either may be the nearer.", "The real crystal may be a metal, without these band edges.", "The magnetic cell is twice as large as the crystal's primitive cell. That folds the bands, so the next band can be the same one, brought from another wavevector.", "The remaining notes are on the crystal's structure and ground state.", "Without a U, the gap in r²SCAN of a compound with moments on an open d shell can be several times too narrow."]}, "run_times": {"this_property": ["r²SCAN single point with band energies, 6 runs (14 atoms, 180 k-points, spin-polarised): from 15 s (bands at 1 k-point) to 51 s (bands at 320 k-points) on 16 vCPUs, summing to 3.3 min.", "BoltzTraP2, band interpolation and Boltzmann transport (14 atoms, 12 bands, 636 irreducible k-points): 14 s on 4 vCPUs (AMD EPYC).", "Together these used 53 vCPU-minutes."]}}